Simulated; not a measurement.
{"material": "amorphous SiO₂/largely crystalline HfO₂ with an oxide layer of 50% Li and 50% Ti", "family": "dipole layers between amorphous silica and largely crystalline hafnia", "design": {"dopant": "Li", "codopant": "Ti", "share": 50}, "added_cations_1e14_per_cm2": {"Li": 3.63, "Ti": 3.63}, "method": "Learned potentials made this structure. NEP89 quenched the two films, and PET-MAD relaxed them, and then, with every mass set to 25 u, melted the middle of the stack at 5000 K, held it at 3200 K for 4.5 ps, cooled it to 1400 K in 9 ps and then to 100 K, and relaxed it. r²SCAN at 500 eV (PAW, Γ point, dipole correction) then relaxed it for up to 12 steps, towards 0.12 eV/Å. Atoms tagged 0 stayed where the potentials put them, and those tagged 2 moved as one body. The undoped stacks' and crystalline oxides' values were calculated beforehand in the DFT code, with the same PAW files. A threshold shift is the vacuum step of a blank, which is the same stack with a layer of HfO₂, less this stack's.", "check_against_measurements": "This method missed its check: for six elements, differences between mean shifts were 0.32 V off, where 0.25 was allowed and predicting no change gives 0.44. That supports a large change's direction, and not its size. The other quantities are unchecked. No measured shift was compared for Li. Measured with Ti alone, in other stacks: about +0.25 V for 1 nm of its oxide (Maeng et al., Applied Physics Letters 96, 082905, 2010).", "limits": "There is no silicon channel, gate metal or fixed charge, and the layer was put at the interface by hand. The potentials have no explicit long-range electrostatics. PET-MAD's energies favour large dipoles more than r²SCAN's do, so it probably exaggerates differences between layers. The slab's free faces can set its gap. The melt's height is fixed by an assumed volume for each oxide, which the added thickness mostly repeats.", "note": "This is one small glass. Its step scatters from glass to glass by 0.6 to 1.2 V, depending on the layer, so only the mean of many is a prediction. A state's shares are as the DFT code divides it among the atoms, and another division would give other shares.", "zero_of_the_shifts": "The blank only adds HfO₂ to HfO₂, which should shift nothing, yet its vacuum step lies 0.26 ± 0.05 V from that of the stack with no layer, for an unknown cause. So the zero of these shifts is unsure by about that much, and those from the blank were mostly more negative than the measured ones.", "threshold_shift_of_all_cells_V": {"mean": -0.652, "standard_error": 0.075, "cells": 128, "mean_from_the_stack_with_no_layer": -0.387}, "r2SCAN": {"vacuum_step_hafnia_less_silica_eV": 0.008, "slab_gap_eV": 2.78, "highest_filled_state_shares": {"O": 0.95, "Si": 0.0, "Hf": 0.05, "Li": 0.0, "Ti": 0.0}, "lowest_empty_state_shares": {"O": 0.22, "Si": 0.02, "Hf": 0.0, "Li": 0.01, "Ti": 0.75}, "threshold_shift_V": -1.631, "largest_force_left_eV_per_angstrom": 0.033, "dopants": {"Li": {"effective_coordination_number": 3.26, "oxygen_bond_angstrom": 2.01, "share_of_its_oxygens_on_Si": 0.53, "share_of_its_oxygens_on_Hf": 0.67}, "Ti": {"effective_coordination_number": 3.88, "oxygen_bond_angstrom": 1.83, "share_of_its_oxygens_on_Si": 0.5, "share_of_its_oxygens_on_Hf": 0.36}}, "Si_O_Si_bridges": 39, "oxygens_on_one_Si": 17, "O_O_bonds": 0}, "structure_from_the_learned_potentials": {"cell_angstrom": [10.5, 10.5, 28.0], "elements": "O Si O Si O O O Si Si Si Si O O O O O O O Si O O O O O O O O Si Si O O O Si Si Si Si O O O O O Si O Si Si O O Si O O O Si Si Si O O Si O O O O O O O O O O Si Si O O Si O O O O Hf O Hf O Hf O O O O O O O Hf O O O O Hf O Hf Hf Hf Hf Hf O O O O O O O O Hf Hf O O O O O O O O Hf Hf O O Hf O Hf O O Hf O Hf O Hf O O Hf O Hf O Hf Hf O Hf O O Li O O Ti Ti Li O Li Ti Ti O O O Li O O O O", "tags": "111000110111011110001100110111010010110011110001111000000001000001000001122112111111121221121221221122221211112111222112122222222112112122121122111111111111111111", "positions_angstrom": [[5.902, 2.477, 15.382], [2.925, 2.695, 11.856], [4.235, 2.332, 12.728], [8.991, 2.382, 6.293], [5.299, 9.043, 7.192], [9.316, 6.219, 5.207], [3.362, 6.472, 17.725], [7.15, 1.916, 14.51], [4.609, 7.704, 7.775], [1.776, 5.183, 11.04], [10.32, 5.61, 16.015], [2.011, 10.042, 10.166], [9.418, 9.768, 7.554], [6.768, 1.191, 13.113], [6.89, 5.645, 9.574], [1.917, 6.81, 10.869], [4.312, 5.153, 9.562], [3.86, 3.095, 8.08], [1.38, 1.75, 6.652], [6.755, 5.609, 5.199], [2.876, 4.337, 11.902], [4.864, 7.624, 9.373], [10.026, 8.776, 5.206], [5.055, 3.831, 5.94], [8.254, 9.419, 17.146], [8.431, 1.316, 10.204], [8.08, 2.36, 7.646], [5.45, 6.204, 10.085], [9.431, 5.427, 11.468], [7.555, 6.204, 14.015], [10.437, 7.407, 7.404], [5.919, 8.616, 14.553], [5.292, 5.45, 5.873], [2.692, 6.386, 6.224], [2.636, 0.84, 9.385], [8.342, 5.941, 8.832], [5.472, 6.7, 11.618], [9.479, 5.486, 9.841], [0.071, 2.704, 6.565], [8.96, 0.892, 5.588], [1.845, 4.433, 9.586], [2.858, 6.684, 16.172], [0.379, 4.82, 11.788], [9.013, 6.992, 13.77], [9.948, 10.167, 6.056], [8.339, 5.241, 7.392], [8.464, 3.611, 5.374], [7.804, 1.285, 8.819], [8.966, 8.481, 14.298], [10.033, 5.927, 14.433], [1.158, 8.998, 12.66], [4.161, 2.634, 6.558], [5.199, 0.071, 7.707], [8.218, 5.172, 5.773], [0.951, 0.298, 6.053], [2.693, 2.35, 5.886], [10.4, 7.28, 5.774], [2.547, 5.174, 7.317], [3.906, 0.121, 8.685], [10.264, 8.623, 9.839], [8.208, 7.57, 8.673], [5.4, 6.366, 7.24], [3.919, 6.022, 5.189], [6.625, 0.3, 8.414], [1.715, 1.569, 8.215], [3.089, 2.022, 10.381], [4.995, 1.237, 6.581], [9.597, 8.398, 8.404], [3.162, 4.442, 8.644], [3.12, 7.67, 7.118], [1.366, 6.71, 5.372], [7.331, 4.621, 13.424], [5.741, 4.743, 13.483], [1.801, 9.633, 22.806], [1.802, 6.136, 22.811], [1.612, 2.405, 15.238], [4.057, 4.566, 18.615], [1.8, 2.633, 22.807], [5.227, 6.862, 13.715], [2.437, 3.824, 17.942], [4.129, 0.618, 18.643], [5.488, 9.637, 19.211], [3.058, 9.251, 18.477], [5.421, 6.095, 19.207], [1.18, 10.08, 15.14], [4.206, 4.386, 20.797], [5.896, 7.749, 17.153], [9.456, 4.391, 20.796], [2.952, 7.884, 22.382], [3.314, 0.089, 13.833], [0.095, 9.616, 19.087], [9.46, 7.883, 20.797], [5.376, 4.529, 17.149], [2.948, 0.884, 22.379], [6.727, 0.886, 20.994], [1.067, 2.684, 17.168], [0.366, 9.634, 21.277], [5.617, 6.135, 21.281], [4.567, 7.899, 18.699], [9.632, 7.676, 18.526], [9.453, 0.89, 20.794], [1.481, 4.386, 20.992], [9.492, 9.638, 22.745], [9.49, 2.638, 22.747], [7.764, 4.061, 17.811], [9.494, 6.135, 22.753], [7.918, 6.787, 19.012], [0.247, 6.251, 19.154], [1.537, 9.715, 17.217], [9.349, 0.827, 18.702], [6.731, 4.387, 20.991], [5.248, 0.48, 16.997], [7.575, 1.434, 18.348], [10.398, 0.799, 16.956], [4.202, 0.885, 20.797], [7.053, 6.135, 22.81], [4.243, 9.636, 22.755], [9.302, 6.906, 12.154], [6.395, 2.679, 17.372], [8.198, 0.886, 22.379], [2.761, 8.318, 15.89], [4.243, 6.133, 22.75], [8.202, 7.884, 22.381], [1.486, 7.885, 20.991], [2.949, 4.383, 22.381], [7.05, 2.637, 22.808], [6.733, 7.884, 20.993], [5.613, 2.636, 21.281], [7.052, 9.634, 22.807], [9.536, 9.984, 15.48], [2.408, 1.072, 17.712], [5.614, 9.634, 21.282], [7.736, 0.692, 15.438], [10.481, 2.482, 19.009], [0.363, 2.636, 21.278], [7.962, 3.324, 14.204], [8.2, 4.386, 22.38], [1.477, 0.885, 20.99], [6.45, 9.52, 16.291], [0.365, 6.136, 21.281], [5.002, 2.598, 18.935], [7.085, 5.908, 17.575], [4.208, 7.891, 20.8], [4.24, 2.635, 22.749], [8.597, 1.153, 12.11], [3.936, 6.112, 15.105], [1.577, 2.03, 12.432], [4.949, 0.608, 12.875], [1.162, 1.227, 14.02], [9.485, 4.395, 18.853], [4.929, 10.252, 11.458], [4.594, 3.594, 14.391], [2.514, 9.006, 14.005], [1.231, 8.571, 10.928], [3.637, 7.931, 13.091], [9.882, 0.91, 13.927], [8.172, 4.569, 12.018], [4.543, 8.458, 11.202], [10.294, 4.101, 16.545], [0.055, 8.501, 16.785], [1.373, 6.086, 16.116], [9.056, 6.366, 16.788]]}, "structure_after_r2SCAN": {"cell_angstrom": [10.5, 10.5, 28.0], "elements": "O Si O Si O O O Si Si Si Si O O O O O O O Si O O O O O O O O Si Si O O O Si Si Si Si O O O O O Si O Si Si O O Si O O O Si Si Si O O Si O O O O O O O O O O Si Si O O Si O O O O Hf O Hf O Hf O O O O O O O Hf O O O O Hf O Hf Hf Hf Hf Hf O O O O O O O O Hf Hf O O O O O O O O Hf Hf O O Hf O Hf O O Hf O Hf O Hf O O Hf O Hf O Hf Hf O Hf O O Li O O Ti Ti Li O Li Ti Ti O O O Li O O O O", "tags": "111000110111011110001100110111010010110011110001111000000001000001000001122112111111121221121221221122221211112111222112122222222112112122121122111111111111111111", "positions_angstrom": [[5.898, 2.14, 15.263], [2.899, 2.564, 11.878], [4.198, 2.171, 12.758], [8.991, 2.382, 6.293], [5.299, 9.043, 7.192], [9.316, 6.219, 5.207], [3.384, 6.105, 17.644], [7.18, 1.603, 14.434], [4.609, 7.704, 7.775], [1.759, 5.068, 11.044], [10.336, 5.252, 15.945], [1.98, 9.995, 10.098], [9.418, 9.768, 7.554], [6.801, 0.893, 13.029], [6.888, 5.62, 9.536], [1.893, 6.699, 10.883], [4.308, 5.133, 9.56], [3.86, 3.095, 8.08], [1.38, 1.75, 6.652], [6.755, 5.609, 5.199], [2.84, 4.208, 11.916], [4.862, 7.596, 9.374], [10.026, 8.776, 5.206], [5.055, 3.831, 5.94], [8.287, 9.151, 17.16], [8.512, 1.224, 10.166], [8.08, 2.36, 7.646], [5.459, 6.166, 10.062], [9.408, 5.252, 11.431], [7.549, 5.875, 14.032], [10.437, 7.407, 7.404], [5.948, 8.273, 14.554], [5.292, 5.45, 5.873], [2.692, 6.386, 6.224], [2.62, 0.808, 9.378], [8.342, 5.941, 8.832], [5.518, 6.595, 11.603], [9.469, 5.419, 9.812], [0.071, 2.704, 6.565], [8.96, 0.892, 5.588], [1.846, 4.373, 9.568], [2.865, 6.335, 16.105], [0.357, 4.651, 11.739], [8.987, 6.687, 13.783], [9.948, 10.167, 6.056], [8.339, 5.241, 7.392], [8.464, 3.611, 5.374], [7.821, 1.266, 8.812], [8.92, 8.168, 14.322], [10.044, 5.612, 14.367], [1.239, 8.948, 12.596], [4.161, 2.634, 6.558], [5.199, 0.071, 7.707], [8.218, 5.172, 5.773], [0.951, 0.298, 6.053], [2.693, 2.35, 5.886], [10.4, 7.28, 5.774], [2.547, 5.174, 7.317], [3.906, 0.121, 8.685], [10.26, 8.576, 9.845], [8.208, 7.57, 8.673], [5.4, 6.366, 7.24], [3.919, 6.022, 5.189], [6.625, 0.3, 8.414], [1.715, 1.569, 8.215], [3.09, 1.975, 10.376], [4.995, 1.237, 6.581], [9.597, 8.398, 8.404], [3.162, 4.442, 8.644], [3.12, 7.67, 7.118], [1.366, 6.71, 5.372], [7.327, 4.332, 13.352], [5.739, 4.47, 13.363], [1.819, 9.224, 22.735], [1.82, 5.726, 22.739], [1.593, 2.051, 15.195], [4.08, 4.169, 18.546], [1.818, 2.223, 22.735], [5.232, 6.587, 13.69], [2.44, 3.466, 17.889], [4.146, 0.239, 18.58], [5.512, 9.242, 19.124], [3.082, 8.878, 18.42], [5.443, 5.696, 19.126], [1.18, 9.775, 15.088], [4.224, 3.976, 20.726], [5.93, 7.388, 17.104], [9.474, 3.982, 20.724], [2.97, 7.474, 22.311], [3.432, -0.174, 13.923], [0.142, 9.217, 19.019], [9.478, 7.474, 20.726], [5.365, 4.132, 17.051], [2.966, 0.474, 22.308], [6.745, 0.476, 20.922], [1.066, 2.32, 17.146], [0.384, 9.224, 21.206], [5.635, 5.726, 21.21], [4.577, 7.507, 18.643], [9.656, 7.275, 18.463], [9.471, 0.48, 20.723], [1.499, 3.976, 20.921], [9.51, 9.228, 22.674], [9.508, 2.228, 22.675], [7.776, 3.689, 17.688], [9.512, 5.726, 22.681], [7.941, 6.387, 18.935], [0.27, 5.852, 19.064], [1.531, 9.358, 17.207], [9.324, 0.42, 18.646], [6.749, 3.977, 20.92], [5.287, 0.158, 16.938], [7.581, 1.115, 18.336], [10.412, 0.443, 16.923], [4.22, 0.475, 20.725], [7.071, 5.725, 22.738], [4.261, 9.227, 22.683], [9.241, 6.698, 12.162], [6.401, 2.298, 17.284], [8.216, 0.476, 22.307], [2.765, 7.975, 15.837], [4.261, 5.723, 22.679], [8.22, 7.475, 22.309], [1.504, 7.475, 20.919], [2.967, 3.973, 22.309], [7.068, 2.228, 22.736], [6.751, 7.474, 20.921], [5.631, 2.227, 21.209], [7.07, 9.224, 22.736], [9.551, 9.678, 15.45], [2.439, 0.707, 17.631], [5.632, 9.224, 21.21], [7.748, 0.399, 15.401], [10.482, 2.083, 18.949], [0.381, 2.226, 21.206], [7.965, 3.027, 14.113], [8.218, 3.976, 22.309], [1.495, 0.475, 20.919], [6.478, 9.174, 16.298], [0.383, 5.727, 21.21], [5.01, 2.214, 18.856], [7.091, 5.531, 17.497], [4.226, 7.481, 20.728], [4.258, 2.225, 22.678], [8.635, 0.871, 12.07], [3.945, 5.764, 15.037], [1.574, 1.828, 12.409], [4.93, 0.463, 12.877], [1.13, 0.925, 13.951], [9.476, 3.989, 18.792], [4.804, 10.118, 11.454], [4.623, 3.397, 14.426], [2.569, 8.778, 14.013], [1.272, 8.493, 10.889], [3.63, 7.663, 13.078], [9.856, 0.597, 13.862], [8.167, 4.344, 11.942], [4.55, 8.305, 11.296], [10.317, 3.74, 16.466], [0.059, 8.154, 16.701], [1.385, 5.735, 16.042], [9.066, 6.007, 16.705]]}, "run_times": ["melt and quench of 2 cells with the learned potential PET-MAD, 64 runs (162 atoms): 2,114 to 5,623 s each on 4 vCPUs (AMD EPYC, Intel Xeon).", "r²SCAN relaxation, 128 runs (162 atoms): 72 to 1,006 s each on 16 vCPUs (AMD EPYC, Intel Xeon).", "HSE06 single point, 4 runs (162 atoms): 407 to 1,090 s each on 16 vCPUs (AMD EPYC, Intel Xeon)."]}